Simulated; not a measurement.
{"title": "A matched pair for the selective deposition of Ru: Ru(tmm)(CO)₃, with toluidine as the inhibitor, on Ru(0001) and on SiOCH", "precursor": "Ru(tmm)(CO)₃ [tricarbonyl(trimethylenemethane)ruthenium]", "inhibitor": "toluidine [p-toluidine]", "series": ["Selective deposition: Ru(tmm)(CO)₃ [tricarbonyl(trimethylenemethane)ruthenium], after each inhibitor, on two surfaces. The first is bare Ru(0001), and the second is methylated amorphous SiO₂ (a model of SiOCH), with 2.8 Si–CH₃ and 1.4 OH per nm²"], "method": "Plane-wave PAW DFT, on periodic slabs. Learned potentials quenched any glass and proposed the poses and paths, and r²SCAN+rVV10 refined the lowest, so it gives the structures, bond lengths and charges. The other functionals' energies are single points on those structures, with hybrids only where the slab has a gap. A lower pose or path may exist, and only a few sorts of first reaction were searched. On a layer those were up to three sorts at what is left of the surface, and one attack on the inhibitor.", "known_errors": "Such calculations failed our test of whether they predict a measured selectivity. A kinetic rule, which we fixed beforehand, turned their energies into a call of growth on one surface, on the other, or with no selectivity. It was right for 22 of 50 published cases (44%), where always saying “no selectivity” is right for 25. Of the 25 selective cases it got 6 and had 3 backwards, and it called 9 of the other 25 selective. Where all the functionals agreed it was right for 19 of 38. On 24 further cases it got 11, as does that same guess. This tests the slabs, the energies and that rule together, and says nothing of any one energy's accuracy. The simpler comparisons of rates that are given here weren't tested themselves, and neither they nor the methods' agreement should be read as a forecast of whether or where a film grows. Each surface is one small, ideal patch, which is taken to stay as it is. A rate is that of the most reactive site that was found, however scarce, so a face with few such sites can seem as reactive as one with many. Steps, grain boundaries, dirt, later reactions, the precursor's decomposition in the gas and the growth of nuclei are left out, so a ratio of first steps' rates isn't a film's selectivity. This method's transition states missed our check against measurements: r²SCAN+rVV10 put 18 of 19, mostly of small molecules on silicon and metals, lower against the gas than experiments do, and was off by 0.38 eV on average (76% of their mean size, or 3.7 decades in a rate at 250 °C), and rev-vdW-DF2 by 0.30 eV (59%). A second check judged r²SCAN+rVV10's mean errors by pass marks that we fixed beforehand. Its measurements are mostly of small molecules, and its desorptions mostly of weakly bound ones, near 200 K. The 55 free-energy barriers to desorption from metals were 22% off, mostly too high, which passes, but is no better than guessing one value for all (rev-vdW-DF2 was 30% off, mostly too low, and misses). Without Au and Ag r²SCAN+rVV10's error is 32%, which would miss. The 31 on bare oxides and graphite were 18% off, which passes (rev-vdW-DF2 was 29% off, and misses). The 20 prefactors of desorption were 1.5 decades off, mostly too high, which only just passes, but is no better than guessing one value for all. The 16 free-energy barriers to a first reaction on metals were 26% off, mostly too low, which misses (rev-vdW-DF2 was 26% off, mostly too low, and misses). The 14 free-energy barriers to a layer's decomposition on metals were 51% off, mostly too high, which misses, and is no better than guessing one value for all (rev-vdW-DF2 was 50% off, and misses). The worst was four times too high, in a perfect layer that left its fragments no free site, and 3 more layers gave no value. The 10 chances that a precursor reacts at a collision were 4.2 decades off, too high in 8, which misses, and is no better than guessing one value for all (rev-vdW-DF2 was 4.0 decades off, too high in 8, and misses). About half of those references are our estimates from the dose that saturates a face, whereas the calculation is for its best site. The 12 chances that H₂ or CH₄ reacts at a collision with a metal were 1.6 decades off, too high in 12, which passes (rev-vdW-DF2 was 1.0 decades off, too high in 10, and passes). The 43 full layers' densities were 27% off, which misses. On metals the outcome was right for 42 of 43 molecules that react on heating, and 18 of 27 that leave whole, which misses. Another 5 of its slowest cases hadn't ended. No rate was checked for a precursor of Mo, Ru or Hf, on a native oxide, or for any precursor on a layer. The SiOCH slab may not be in its lowest form. ", "definitions": "Energies are electronic ones, in eV, with no zero-point term. A binding energy, a top and a reaction energy count from the surface and the molecule apart, and are negative where they lie lower. A reaction's top is its highest saddle, or what stands in for one, and its products may lie higher still. Its barrier is that top above the whole molecule's bound state, as it's given. No barrier was searched between that state and the gas or a path's start, so the desorption barrier is taken as the binding's size. A reaction's values are those of the site where its path was followed, and its product may lie lower at another. A table of the fastest reaction's rates takes each method's own fastest at each temperature. But on a layer each reaction's way in from the gas was followed too, and gives the top where it's the harder step. A star marks what is bound to the surface, and ·H a molecule or ligand that has taken up a hydrogen.", "rates": {"about": "Rates are by transition-state theory, from each named method's energies on r²SCAN+rVV10's structures, with a value for each temperature. The spread is the range of the methods' logarithms. rev-vdW-DF2 and optB88-vdW are close kin, so their agreement shows little. Gases are ideal, with their translation, rigid rotation, symmetry number and spin. Calculated vibrations are r²SCAN+rVV10's harmonic ones, of the whole molecule and of the surface's light atoms that it engages. A small imaginary one counts as real, and any under 50 cm⁻¹ is raised to that. Estimated vibrations come from a rule of ours, which turns a gas's rigid motions into soft vibrations and is fitted to calculated ones, so their prefactors are only typical ones. On 919 calculated states, most of them outside that fit, it misses the free energy's thermal part by 12% on average (about 13-fold in a rate at 280 °C), and by far more with bulky ligands, so it's shifted to match a like calculated state where there is one. For a bulky precursor that is bonded or reacting on an insulator's layer, that shift instead comes from fits of ours to how tightly its structure is held, made on about 4,000 calculated states. With each face left out in turn, they miss those states' thermal part by 5% on average (about threefold in a rate at 250 °C). They're less sure in the most crowded states, and at a top that is no saddle. On a conductor's layer the same fits are used, and are less sure, since they were made on insulators. They're corrected there by half of their mean miss on the clean face, for that precursor or else for others. Every site is taken to cover 0.2 nm², to match the calculated one, to ignore its neighbours and to trap each molecule that strikes it while it's empty. Desorption follows from that by detailed balance. “At once” marks a constant over kT/h, about 10¹³ s⁻¹, where this theory fails and no spread is given. A reaction's rate is how fast an unreacted site is converted for good, if that were its only reaction. A product can fall back until its by-product leaves, or until a further step uses it up, which is assumed to take a second. Only the time that a site spends unreacted is counted, so a rate can exceed that step's. An H atom that splits off an arriving molecule on a metal is assumed not to return. The rate includes the wait for a molecule, so it can't exceed the collisions, and methods that all reach that limit may still differ on the barrier. Tunnelling, other conformers and a weakly bound molecule's free gliding are left out, so the spread isn't the whole error. These are single steps on an ideal face, and not rates of growth.", "celsius": [150, 250, 350], "pressures_Pa": {"precursor": 10, "inhibitor": 100}}, "surfaces": {"Ru(0001)": {"is": "bare Ru(0001)", "work_function_eV": {"r²SCAN+rVV10": 5.15}}, "SiOCH": {"is": "methylated amorphous SiO₂ (a model of SiOCH), with 2.8 Si–CH₃ and 1.4 OH per nm²", "note": "This is one patch of 1.5 nm² of one glass, whose sites differ from each other and from other patches'. It has strained small rings, and hollows about 5 Å deep. Its methyls are all on top, where a real low-k film also has them inside, and often pores.", "slab's_band_edges_from_the_vacuum_eV": {"r²SCAN+rVV10": {"highest_filled": -7.73, "lowest_empty": -1.43}, "HSE06-D3(BJ)": {"highest_filled": -8.57, "lowest_empty": -1.24}}}}, "precursor_on_the_clean_surfaces": {"Ru(0001)": {"cell": "1.01 nm², 64 atoms before the gas, 3×3 k-points and 540 eV", "doubts": ["Some of these results are doubtful; see the notes after them."], "whole_molecule": {"held_by": "10 bonds between its C and the face's Ru, 3 bonds between its Ru and the face's Ru and 1 bond between its O and the face's Ru", "shortest_distances_Å": {"its C to the face's Ru": 2.0, "its Ru to the face's Ru": 2.66, "its O to the face's Ru": 2.19}, "its_most_stretched_bond": "Ru–C, by 61%", "bader_charge_of_the_bound_molecule_e": -1.39, "binding_energy_eV": {"r²SCAN+rVV10": -4.17, "rev-vdW-DF2": -3.54, "optB88-vdW": -3.2, "spread": "0.97 eV (23%)"}, "vibrations": "calculated", "desorption": {"log10_prefactor_per_second_at_250_C": 18.9, "log10_rate_constant_per_second": {"r²SCAN+rVV10": [-32.3, -22.5, -15.8], "rev-vdW-DF2": [-24.7, -16.3, -10.7], "optB88-vdW": [-20.7, -13.1, -8.0], "spread": [11.6, 9.4, 7.8]}}}, "fastest_reaction_by_r²SCAN+rVV10_at_250_C": {"equation": "Ru(tmm)(CO)₃ → C₇H₅O₃Ru* + H*, by C–H scission", "doubts": ["Its top is the highest structure on the lowest way through all that DFT's search calculated, and may be no true saddle.", "Some of these results are doubtful; see the notes after them."], "sort": "scission of one of its C–H bonds", "lengths_at_its_top_Å": {"C–H, parting": 1.57}, "bader_charge_of_the_gas's_atoms_at_its_end_e": -1.74, "barrier_eV": {"r²SCAN+rVV10": 0.26, "rev-vdW-DF2": 0.26, "optB88-vdW": 0.31, "spread": "0.05 eV (19%)"}, "top_eV": {"r²SCAN+rVV10": -3.91, "rev-vdW-DF2": -3.27, "optB88-vdW": -2.89, "spread": "1.02 eV (26%)"}, "reaction_energy_eV": {"r²SCAN+rVV10": -4.55, "rev-vdW-DF2": -3.88, "optB88-vdW": -3.49, "spread": "1.06 eV (23%)"}, "vibrations": "calculated", "log10_prefactor_per_second_at_250_C": 13.1, "notes_on_the_results": {"doubts": ["An approximate top stands in for its transition state, so its rate is rough."]}}, "log10_rate_of_the_fastest_reaction_per_site_per_second": {"r²SCAN+rVV10": [4.2, 4.2, 4.1], "rev-vdW-DF2": [4.2, 4.2, 4.1], "optB88-vdW": [4.2, 4.2, 4.1], "spread": [0.0, 0.0, 0.0]}, "other_reactions": [{"equation": "Ru(tmm)(CO)₃ → Ru(tmm)(CO)₂* + CO*", "doubts": ["Some of these results are doubtful; see the notes after them."], "r²SCAN+rVV10": {"reaction_energy_eV": -4.26}, "notes_on_the_results": {"doubts": ["At 250 °C its product mostly falls back.", "Its top has no imaginary vibration among the atoms that were moved, so it's very flat, or needs more of the face to move.", "Its reaction energy is that of a lower form of the product, to which no way was calculated."]}}], "notes_on_the_results": {"doubts": ["The bound molecule has a bond far longer than in the gas (Ru–C, by 61%), so it's only loosely called whole. Its binding, and the barriers that count from it, are those of a molecule that has already opened or partly come apart."]}}, "SiOCH": {"cell": "1.45 nm², 109 atoms before the gas, 1×1 k-points and 540 eV", "whole_molecule": {"held_by": "1 hydrogen bond between its O and the face's H", "shortest_distances_Å": {"its O to the face's H": 2.1}, "bader_charge_of_the_bound_molecule_e": 0.0, "binding_energy_eV": {"r²SCAN+rVV10": -0.62, "rev-vdW-DF2": -0.55, "optB88-vdW": -0.78, "HSE06-D3(BJ)": -0.7, "ωB97M-V": -0.64, "spread": "0.23 eV (37%)"}, "vibrations": "calculated", "desorption": {"log10_prefactor_per_second_at_250_C": 17.4, "log10_rate_constant_per_second": {"r²SCAN+rVV10": [11.4, 12.6, "at once"], "rev-vdW-DF2": [12.3, "at once", "at once"], "optB88-vdW": [9.5, 11.0, 12.0], "HSE06-D3(BJ)": [10.5, 11.8, 12.7], "ωB97M-V": [11.2, 12.4, "at once"], "spread": [2.8, null, null]}}}, "fastest_reaction_by_r²SCAN+rVV10_at_250_C": {"equation": "O–H* + Ru(tmm)(CO)₃ → O–Ru(CO)₃(tmm·H)*", "doubts": ["Some of these results are doubtful; see the notes after them."], "sort": "addition of the face's O–H to its tmm ligand and its Ru", "lengths_at_its_top_Å": {"O–H, parting": 0.99, "H–C, forming": 1.87, "Ru–O, forming": 2.7}, "bader_charge_of_the_gas's_atoms_at_its_end_e": 0.73, "barrier_eV": {"r²SCAN+rVV10": 1.07, "rev-vdW-DF2": 1.01, "optB88-vdW": 1.0, "HSE06-D3(BJ)": 1.14, "ωB97M-V": 1.27, "spread": "0.27 eV (25%)"}, "top_eV": {"r²SCAN+rVV10": 0.46, "rev-vdW-DF2": 0.47, "optB88-vdW": 0.22, "HSE06-D3(BJ)": 0.44, "ωB97M-V": 0.63, "spread": "0.41 eV (89%)"}, "reaction_energy_eV": {"r²SCAN+rVV10": -0.94, "rev-vdW-DF2": -0.77, "optB88-vdW": -1.09, "HSE06-D3(BJ)": -0.95, "ωB97M-V": -1.05, "spread": "0.32 eV (34%)"}, "vibrations": "calculated", "log10_prefactor_per_second_at_250_C": 13.0, "notes_on_the_results": {"doubts": ["By r²SCAN+rVV10 at 250 °C its product mostly falls back, so its rate rests on the assumed further step, and would be higher if that is quicker.", "Its saddle is very loose, or another motion's.", "Its reaction energy is that of a lower form of the product, to which no way was calculated."]}}, "log10_rate_of_the_fastest_reaction_per_site_per_second": {"r²SCAN+rVV10": [-6.7, -6.1, -7.2], "rev-vdW-DF2": [-6.9, -7.6, -8.6], "optB88-vdW": [-4.0, -4.6, -6.1], "HSE06-D3(BJ)": [-6.5, -6.0, -7.2], "ωB97M-V": [-8.8, -7.3, -6.6], "spread": [4.8, 3.0, 2.5]}, "other_reactions": [{"equation": "Ru(tmm)(CO)₃ → Ru(tmm)(CO)₂* + CO", "r²SCAN+rVV10": {"reaction_energy_with_the_by_product_in_the_gas_eV": 1.17}}]}}, "inhibitor_on_the_clean_surfaces": {"Ru(0001)": {"cell": "1.01 nm², 64 atoms before the gas, 3×3 k-points and 510 eV", "whole_molecule": {"held_by": "5 bonds between its C and the face's Ru and 1 bond between its N and the face's Ru", "shortest_distances_Å": {"its C to the face's Ru": 2.15, "its N to the face's Ru": 2.22}, "its_most_stretched_bond": "C–C, by 5%", "bader_charge_of_the_bound_molecule_e": -0.34, "binding_energy_eV": {"r²SCAN+rVV10": -3.61, "rev-vdW-DF2": -3.14, "optB88-vdW": -2.86, "spread": "0.75 eV (21%)"}, "vibrations": "calculated", "desorption": {"log10_prefactor_per_second_at_250_C": 20.0, "log10_rate_constant_per_second": {"r²SCAN+rVV10": [-23.0, -14.8, -9.2], "rev-vdW-DF2": [-17.4, -10.2, -5.4], "optB88-vdW": [-14.1, -7.6, -3.2], "spread": [8.9, 7.2, 6.0]}}}, "fastest_reaction_by_r²SCAN+rVV10_at_250_C": {"equation": "toluidine → C₇H₈N* + H*, by C–H scission", "doubts": ["Some of these results are doubtful; see the notes after them."], "sort": "scission of one of its C–H bonds", "lengths_at_its_top_Å": {"C–H, parting": 1.45}, "bader_charge_of_the_gas's_atoms_at_its_end_e": -0.83, "barrier_eV": {"r²SCAN+rVV10": 0.85, "rev-vdW-DF2": 0.79, "optB88-vdW": 0.86, "spread": "0.07 eV (8%)"}, "top_eV": {"r²SCAN+rVV10": -2.76, "rev-vdW-DF2": -2.35, "optB88-vdW": -2.0, "spread": "0.76 eV (28%)"}, "vibrations": "calculated", "log10_prefactor_per_second_at_250_C": 13.2, "notes_on_the_results": {"doubts": ["By r²SCAN+rVV10 at 250 °C its H could return within a second, so its rate holds only if that H is carried off."]}}, "log10_rate_of_the_fastest_reaction_per_site_per_second": {"r²SCAN+rVV10": [4.5, 5.3, 5.3], "rev-vdW-DF2": [5.0, 5.3, 5.3], "optB88-vdW": [4.4, 5.3, 5.3], "spread": [0.6, 0.0, 0.0]}, "other_reactions": [{"equation": "toluidine → C₇H₈N* + H*, by N–H scission", "doubts": ["Some of these results are doubtful; see the notes after them."], "notes_on_the_results": {"doubts": ["Its reaction energy is that of a lower form of the product, to which no way was calculated."]}}]}, "SiOCH": {"cell": "1.45 nm², 109 atoms before the gas, 1×1 k-points and 540 eV", "whole_molecule": {"held_by": "1 hydrogen bond between its N and the face's H and 1 hydrogen bond between its H and the face's O", "shortest_distances_Å": {"its N to the face's H": 1.91, "its H to the face's O": 2.29}, "bader_charge_of_the_bound_molecule_e": 0.06, "binding_energy_eV": {"r²SCAN+rVV10": -1.03, "rev-vdW-DF2": -1.0, "optB88-vdW": -1.27, "HSE06-D3(BJ)": -1.15, "ωB97M-V": -1.1, "spread": "0.27 eV (26%)"}, "vibrations": "calculated", "desorption": {"log10_prefactor_per_second_at_250_C": 18.3, "log10_rate_constant_per_second": {"r²SCAN+rVV10": [7.4, 9.5, 10.9], "rev-vdW-DF2": [7.7, 9.8, 11.1], "optB88-vdW": [4.5, 7.2, 9.0], "HSE06-D3(BJ)": [5.9, 8.3, 9.9], "ωB97M-V": [6.5, 8.8, 10.3], "spread": [3.2, 2.6, 2.1]}}}, "fastest_reaction_by_r²SCAN+rVV10_at_250_C": {"equation": "OH* + toluidine → C₇H₈N* + H₂O", "sort": "condensation of its N–H with the face's O–H group", "lengths_at_its_top_Å": {"N–H, parting": 1.29, "Si–O, parting": 1.95, "H–O, forming": 1.22, "Si–N, forming": 1.84}, "barrier_eV": {"r²SCAN+rVV10": 1.92, "rev-vdW-DF2": 1.91, "optB88-vdW": 2.0, "HSE06-D3(BJ)": 1.99, "ωB97M-V": 1.99, "spread": "0.09 eV (5%)"}, "top_eV": {"r²SCAN+rVV10": 0.89, "rev-vdW-DF2": 0.91, "optB88-vdW": 0.73, "HSE06-D3(BJ)": 0.84, "ωB97M-V": 0.89, "spread": "0.18 eV (20%)"}, "reaction_energy_with_the_by_product_in_the_gas_eV": {"r²SCAN+rVV10": 0.18, "rev-vdW-DF2": 0.18, "optB88-vdW": 0.01, "HSE06-D3(BJ)": 0.03, "ωB97M-V": 0.06, "spread": "0.17 eV (94%)"}, "desorption_barrier_of_the_by_product_eV": {"r²SCAN+rVV10": 0.35, "rev-vdW-DF2": 0.3, "optB88-vdW": 0.36, "HSE06-D3(BJ)": 0.32, "ωB97M-V": 0.33, "spread": "0.06 eV (17%)"}, "vibrations": "calculated", "log10_prefactor_per_second_at_250_C": 12.0}, "log10_rate_of_the_fastest_reaction_per_site_per_second": {"r²SCAN+rVV10": [-11.7, -9.7, -8.3], "rev-vdW-DF2": [-11.9, -9.9, -8.5], "optB88-vdW": [-10.8, -8.2, -7.1], "HSE06-D3(BJ)": [-11.2, -9.2, -7.9], "ωB97M-V": [-11.8, -9.7, -8.3], "spread": [1.1, 1.7, 1.4]}, "other_reactions": [{"equation": "toluidine → C₇H₈N* + H*, by N–H scission, opening one of the face's Si–O bonds", "notes_on_the_results": {"doubts": ["At 250 °C its product mostly falls back."]}}]}}, "inhibitor_layers": {"Ru(0001)": {"form": "a layer of C₇H₈N from toluidine, held by C–Ru and N–Ru bonds (toluidine → C₇H₈N* + ½ H₂)", "molecules_in_the_cell": 3, "molecules_per_nm2": 1.9, "height_Å": 4.1, "bonds_to_the_face": {"C–Ru": {"for_each_molecule": 5.0, "mean_Å": 2.29}, "N–Ru": {"for_each_molecule": 1.0, "mean_Å": 2.14}}, "share_of_the_face_hidden_from_above": 0.84, "widest_opening_from_above_Å": 1.8, "widest_opening_with_one_missing_Å": 6.1, "energy_of_adding_the_first_eV": {"r²SCAN+rVV10": -2.99, "rev-vdW-DF2": -2.58, "optB88-vdW": -2.37, "spread": "0.62 eV (21%)"}}, "SiOCH": {"no_layer": "No layer was built, since by r²SCAN+rVV10 the whole molecule leaves within a second even at 100 °C, and no reaction that was found would leave a lasting product within an hour at 1 kPa and up to 400 °C."}}, "precursor_on_a_full_layer": {"Ru(0001)": {"cell": "1.57 nm², with 148 atoms in the slab and its layer, 2×2 k-points and a cutoff of 540 eV", "doubts": ["Some of these results are doubtful; see the notes after them."], "whole_molecule": {"held_by": "no bond or hydrogen bond, going by distances", "shortest_distances_Å": {"its O to an inhibitor's H": 2.51}, "height_of_its_Ru_above_the_undisturbed_layer's_highest_heavy_atom_Å": 2.8, "bader_charge_of_the_bound_molecule_e": -0.03, "binding_energy_eV": {"r²SCAN+rVV10": -0.6, "rev-vdW-DF2": -0.43, "optB88-vdW": -0.63, "spread": "0.20 eV (33%)"}, "vibrations": "estimated", "desorption": {"log10_prefactor_per_second_at_250_C": 17.6, "log10_rate_constant_per_second": {"r²SCAN+rVV10": [11.7, 12.9, "at once"], "rev-vdW-DF2": ["at once", "at once", "at once"], "optB88-vdW": [11.4, 12.6, "at once"]}}}, "fastest_reaction_by_r²SCAN+rVV10_at_250_C": {"equation": "Ru(tmm)(CO)₃ → C₇H₅O₃Ru* + H*, by C–H scission", "doubts": ["Its product was made from a whole precursor that had reached the metal, by moving one H atom, and no path to that form was searched.", "Some of these results are doubtful; see the notes after them."], "sort": "scission of one of its C–H bonds", "lengths_at_its_top_Å": {"C–H, parting": 1.56}, "barrier_eV": {"r²SCAN+rVV10": 1.33, "rev-vdW-DF2": 1.4, "optB88-vdW": 1.59, "spread": "0.26 eV (20%)"}, "top_eV": {"r²SCAN+rVV10": 0.73, "rev-vdW-DF2": 0.97, "optB88-vdW": 0.97, "spread": "0.24 eV (33%)"}, "reaction_energy_eV": {"r²SCAN+rVV10": -2.06, "rev-vdW-DF2": -1.63, "optB88-vdW": -1.62, "spread": "0.44 eV (21%)"}, "vibrations": "estimated", "log10_prefactor_per_second_at_250_C": 11.2, "notes_on_the_results": {"doubts": ["The search moved inhibitors by up to 3.1 Å across the face, and the energies include that. No barrier to those moves was calculated, so the layer may block more than this shows."]}}, "log10_rate_of_the_fastest_reaction_per_site_per_second": {"r²SCAN+rVV10": [-8.9, -7.7, -6.8], "rev-vdW-DF2": [-11.8, -10.0, -8.7], "optB88-vdW": [-6.3, -5.4, -5.9], "spread": [5.5, 4.6, 2.8]}, "other_reactions": [{"equation": "[C₇H₈N]* + Ru(tmm)(CO)₃ → [C₇H₈N]Ru(tmm)(CO)₂* + CO, where the inhibitor's group is in square brackets", "doubts": ["Some of these results are doubtful; see the notes after them."], "r²SCAN+rVV10": {"top_eV": 1.0, "reaction_energy_with_the_by_product_in_the_gas_eV": 0.63}, "notes_on_the_results": {"doubts": ["Its saddle wasn't followed down to the reactants and the products."]}}], "notes_on_the_results": {"doubts": ["The whole precursor also has a lower state between the inhibitors. In r²SCAN+rVV10 it lies at -1.12 eV from the gas, and a held structure on that way in at +0.73. The rates don't wait in it, and so may be too high where it's cool."]}}}, "precursor_on_a_layer_with_one_molecule_missing": {"Ru(0001)": {"cell": "1.57 nm², with 132 atoms in the slab and its layer, 2×2 k-points and a cutoff of 540 eV", "not_searched": ["No further reaction was searched, since in the learned potential the precursor reacts freely with the face itself."], "whole_molecule": {"held_by": "bonding of its Ru to the face's Ru, bonding of its C to the face's Ru and bonding of its O to the face's Ru", "shortest_distances_Å": {"its C to the face's Ru": 2.13, "its Ru to the face's Ru": 2.57}, "height_of_its_Ru_above_the_undisturbed_layer's_highest_heavy_atom_Å": -0.8, "bader_charge_of_the_bound_molecule_e": -1.46, "binding_energy_eV": {"r²SCAN+rVV10": -4.01, "rev-vdW-DF2": -3.39, "optB88-vdW": -3.2, "spread": "0.81 eV (20%)"}, "vibrations": "estimated", "desorption": {"log10_prefactor_per_second_at_250_C": 19.1, "log10_rate_constant_per_second": {"r²SCAN+rVV10": [-28.5, -19.3, -13.2], "rev-vdW-DF2": [-21.0, -13.3, -8.1], "optB88-vdW": [-18.8, -11.5, -6.6], "spread": [9.7, 7.8, 6.6]}}}, "fastest_reaction_by_r²SCAN+rVV10_at_250_C": {"equation": "Ru(tmm)(CO)₃ → Ru(tmm)(CO)₂* + CO*", "doubts": ["Some of these results are doubtful; see the notes after them."], "sort": "scission of its Ru–CO bond", "lengths_at_its_top_Å": {"Ru–C, parting": 3.45}, "barrier_eV": {"r²SCAN+rVV10": 0.59, "rev-vdW-DF2": 0.52, "optB88-vdW": 0.47, "spread": "0.12 eV (20%)"}, "top_eV": {"r²SCAN+rVV10": -3.42, "rev-vdW-DF2": -2.87, "optB88-vdW": -2.73, "spread": "0.69 eV (20%)"}, "reaction_energy_eV": {"r²SCAN+rVV10": -4.04, "rev-vdW-DF2": -3.53, "optB88-vdW": -3.41, "spread": "0.63 eV (16%)"}, "vibrations": "estimated", "log10_prefactor_per_second_at_250_C": 12.8, "notes_on_the_results": {"doubts": ["By r²SCAN+rVV10 at 250 °C its product mostly falls back, so its rate rests on the assumed further step, and would be higher if that is quicker, as when its parts move apart on the metal or one of them desorbs.", "Its saddle wasn't followed down to the reactants and the products."]}}, "log10_rate_of_the_fastest_reaction_per_site_per_second": {"r²SCAN+rVV10": [0.9, 0.8, 0.7], "rev-vdW-DF2": [2.2, 1.9, 1.7], "optB88-vdW": [3.0, 2.5, 2.2], "spread": [2.1, 1.7, 1.5]}, "other_reactions": [{"equation": "Ru(tmm)(CO)₃ → its products* (Ru–C parted)", "doubts": ["Some of these results are doubtful; see the notes after them."], "r²SCAN+rVV10": {"reaction_energy_eV": -3.64}, "notes_on_the_results": {"doubts": ["No barrier was found.", "At 250 °C its product mostly falls back.", "That nothing hinders its way from the gas is the learned potential's finding alone."]}}]}}, "comparison": {"about": "These are calculated steps on ideal slabs, and no forecast of whether or where a film grows, even where the methods agree. A rule that we built on such steps called 22 of 50 published cases of selective deposition rightly (44%), where always saying “no selectivity” gets 25. What follows comes from the same states as the rates above. The precursor's uptake is how often an empty site gains it for at least a second. Where the bound molecule stays that long, every collision is assumed to count, less any that a calculated saddle before that state turns back. Otherwise it's the collisions times the chance of its likeliest reaction that leaves its central atom there. It has a range where a product can fall back or carry that atom off, or where the whole molecule, if it ignored its neighbours, would fill most sites but leaves within a second, as the further step that uses that state up takes a second or no time. Where r²SCAN+rVV10 has a by-product leave within that second, its calculated exit is the further step, and gives no range. By our own criterion the inhibitor stays where a lone molecule takes the layer's form within 100 s at 100 Pa, and then can't return to the gas within a second. A form that loses an H to a metal, or an acidic one to a bare metallic nitride's N or a metal's adsorbed O (whose hop to the metal is assumed), stays instead unless it's over 0.2 eV uphill in free energy, with that H adsorbed or gone as H₂ at 0.1 Pa, and always where we lack the H's energy. The layer is then taken to be complete, unless heat removes one of its molecules, or takes one over the top of a scission on a metal (other than a β hydrogen's), within a second, which may only thin it, and the precursor then has no rate. Nor has it where a form that wouldn't last crosses such a top, or loses one of two fragments other than H, sooner than it returns to the gas. Otherwise, where no form stays the surface is taken to be clean, though a few molecules may still break there, and where only another form does, whose layer wasn't calculated, the precursor has no rate. A layer is full by our own cut-off on what a further molecule gains, and a missing molecule's site is as it was before the inhibitor came. Further bonds, cross-links and reactions of a molecule's leftover ligands are left out, and only a few sorts of loss were searched. A form that has given off a by-product is assumed not to return, though on a hydroxylated oxide it might, by taking a neighbouring OH's proton.", "the_inhibitor's_fate": {"Ru(0001)": {"note": "These leave out its decomposition, which has no calculated rate.", "r²SCAN+rVV10": ["stays unless it decomposes", "stays unless it decomposes", "stays unless it decomposes"], "rev-vdW-DF2": ["stays unless it decomposes", "stays unless it decomposes", "stays unless it decomposes"], "optB88-vdW": ["stays unless it decomposes", "stays unless it decomposes", "stays unless it decomposes"]}, "SiOCH": {"r²SCAN+rVV10": ["reacts too slowly to stay", "reacts too slowly to stay", "reacts too slowly to stay"], "rev-vdW-DF2": ["reacts too slowly to stay", "reacts too slowly to stay", "reacts too slowly to stay"], "optB88-vdW": ["reacts too slowly to stay", "reacts too slowly to stay", "reacts too slowly to stay"], "HSE06-D3(BJ)": ["reacts too slowly to stay", "reacts too slowly to stay", "reacts too slowly to stay"], "ωB97M-V": ["reacts too slowly to stay", "reacts too slowly to stay", "reacts too slowly to stay"]}}, "log10_of_the_precursor's_uptake_on_Ru(0001)_over_that_on_SiOCH": {"without the inhibitor": {"r²SCAN+rVV10": [11.0, 10.3, "8.9 to 11.4"], "rev-vdW-DF2": [11.2, "9.9 to 11.8", "9.0 to 12.7"], "optB88-vdW": [8.2, "7.5 to 8.8", "7.0 to 10.2"], "spread": [3.0, 3.0, 2.5]}}, "at_250_C": {"the inhibitor": "By r²SCAN+rVV10, on Ru(0001) the inhibitor stays unless it decomposes, and on SiOCH it reacts too slowly to stay. On Ru(0001) no rate is given for the layer's loss by heat or H₂. The film's own surface is like Ru(0001), so in this model further doses of the inhibitor would fare on the film as they do there.", "without the inhibitor": "By r²SCAN+rVV10, on Ru(0001) the precursor binds by 4.2 eV and stays, and is assumed to be taken up at every collision, which is an upper limit, as any barrier on its way in is left out. On Ru(0001) its bound state already has a bond far longer than in the gas, and so is partly reacted. On SiOCH the precursor is taken up by reacting (O–H* + Ru(tmm)(CO)₃ → O–Ru(CO)₃(tmm·H)*), at about 10^-6 s⁻¹. On SiOCH that reaction may have an easier way than the one that is given, so the rate may be too low. Its calculated uptake is at least tenfold faster on Ru(0001) by all 3 methods."}}, "run_times": {"about": "Measured hours of all the calculations that this pair draws on, most of which other records share. A card is a GPU.", "programs": ["dft", "dft", "PET-MAD-S 1.6.0", "simple-dftd3 1.7"], "r²SCAN+rVV10": {"core_hours": 1354.45}, "rev-vdW-DF2": {"core_hours": 173.55}, "optB88-vdW": {"core_hours": 181.22}, "HSE06-D3(BJ)": {"core_hours": 16.36, "card_hours": 0.05}, "ωB97M-V": {"core_hours": 46.06, "card_hours": 0.1}, "searches, and other runs": {"core_hours": 401.53, "card_hours": 0.23}}}